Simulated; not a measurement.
{"formula": "BaSO3", "space_group": "Pm", "property": "orbital make-up of the electronic states", "method": {"name": "r²SCAN, with Löwdin's projections of the states", "program": "our DFT code", "known_error": "In our tests on 61 crystals, our DFT code and VASP agreed within 0.05 eV on a centre and 1 point on a share nine times in ten, but another choice of orbitals often changes a share by 10 to 60% of itself, and typically moves a centre by 0.1 eV, or by 0.3 for an early metal's d and 0.7 for a metal's p."}, "notes": ["Our DFT code projects the states on free atoms' orbitals, made orthogonal by Löwdin's method, and our own script averages over energy, so counts and shares are approximate.", "A shell's centre is the mean energy of the middle 80% of its filled states, over all its element's atoms, and its marks are the means around their 10% and 90% points. Its count includes its share of the bonds, so a formally empty shell has one too.", "What a shell has below the lowest energy that is counted, as in the 2s bands of N, O and F, is left out, so its count can be short.", "Energies are from the valence-band top, and states are counted down to −12 eV, or −17 for Ba 5p. A shell may have gaps between its marks, so its centre is a mean and needn't be a level. Weight in a distant band can pull a mark far out, and the centre too.", "The shares of the highest filled and the lowest empty state are means over any states that are degenerate with them. Those within 0.3 eV can differ, since a flatter band nearby can outweigh that state.", "The rest of the states lies in shells that aren't named, such as most elements' outer s, or in no orbital, as between the atoms. Most metals' empty p shells aren't projected on, so their neighbours' counts and shares take in part of that weight.", "The empty d shell of Ba is projected on for the shares, and not for the counts.", "The d shell of Ba is wide enough to take in part of the neighbours' states, so its weight in the filled states can be too high.", "These states are calculated without spin–orbit coupling, which would split Ba 5p.", "The remaining notes are on the crystal's structure and ground state.", "The gap in r²SCAN is typically 20 to 30% too narrow, by our tests."], "caution": "The crystal's structure or ground state is in some doubt; see the notes after the results.", "values": {"filled_shells": {"Ba 5p": {"electrons_per_atom": 6.0, "centre_eV": -11.08, "lower_mark_eV": -11.4, "upper_mark_eV": -9.7}, "S 3p": {"electrons_per_atom": 2.1, "centre_eV": -5.19, "lower_mark_eV": -7.0, "upper_mark_eV": -0.3}, "O 2p": {"electrons_per_atom": 5.0, "centre_eV": -3.31, "lower_mark_eV": -7.1, "upper_mark_eV": -1.0}}, "shares_within_0.3_eV_of_the_valence_band_top_percent": {"O 2p": 57, "S 3p": 21, "Ba 5d": 6, "the rest": 17}, "shares_within_0.3_eV_of_the_conduction_band_bottom_percent": {"Ba 5d": 32, "S 3p": 30, "O 2p": 15, "the rest": 22}, "shares_of_the_highest_filled_state_percent": {"O 2p": 58, "S 3p": 20, "Ba 5d": 6, "the rest": 16}, "shares_of_the_lowest_empty_state_percent": {"Ba 5d": 33, "S 3p": 30, "O 2p": 16, "the rest": 22}}, "structure": {"cell": {"a": 4.662, "b": 5.49, "c": 6.842, "beta": 107.72}, "sites": [["Ba", "1a", 0, 0, 0], ["Ba", "1b", 0.3023, 0.5, 0.5545], ["S", "1a", 0.7249, 0, 0.4558], ["S", "1b", 0.5004, 0.5, 0.0907], ["O", "1a", 0.3807, 0, 0.4061], ["O", "1b", 0.1924, 0.5, 0.1302], ["O", "2c", 0.4853, 0.279, 0.9504], ["O", "2c", 0.8289, 0.2204, 0.598]], "relaxed_in": "r²SCAN", "starting_structure": "a calculated one from the Alexandria database"}, "ground_state": {"method": "r²SCAN", "program": "our DFT code", "energy_above_hull_meV_per_atom": 100, "magnetic_order": "none"}, "notes_on_the_results": {"notes": ["The highest energy at which Ba 5p holds most of the states is −10.89 eV, and the next band begins 0.95 eV above that.", "The remaining notes are on the crystal's structure and ground state.", "Another structure of this formula, one from the Materials Project in space group P2_1/m, lies 14 meV per atom below the crystal."]}, "run_times": {"this_property": ["Our DFT code, r²SCAN single point with density of states, 2 runs (10 atoms, 120 k-points, 1,170-point k-mesh for the density of states): 35 to 38 s each on 16 vCPUs (AMD EPYC).", "Of these, the runs added for the analysis of the shells (methods run: r²SCAN) used 10 vCPU-minutes.", "Of these, the runs added for the analysis of the band edges (methods run: r²SCAN) used 9.3 vCPU-minutes.", "A calculation may also rest on runs that weren't added for it."]}}